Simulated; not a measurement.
{"title": "Infrared bands before and after a step. Si₂H₅* → SiH* + SiH₄(g), at two bonded surface atoms (Si–Si₂H₅ and Si–H) on otherwise H-covered Si(110)", "sort": "elimination from an adsorbed fragment", "process": "epitaxy on Si from the vapour, or its doping, pretreatment or contamination", "equation": "Si₂H₅* → SiH* + SiH₄(g)", "surface": "H-covered Si(110): unreconstructed. Each dangling bond bears H, except at the reacting site. The site is two bonded surface atoms (Si and Si), of which the first bears Si₂H₅ and the second H. In the equation, * marks a group on the surface.", "series": [{"series": "elimination from an adsorbed fragment, as the reaction changes (crystal: Si; face: (110); cover of the other sites: H; site: two bonded surface atoms)", "what_changes": "the reaction", "here": "Si₂H₅* → SiH* + SiH₄(g), at two bonded surface atoms (Si–Si₂H₅ and Si–H)"}, {"series": "elimination from an adsorbed fragment, as the face changes (reaction: Si₂H₅* → SiH* + SiH₄(g); crystal: Si; cover of the other sites: H)", "what_changes": "the face", "here": "(110), at two bonded surface atoms (Si–Si₂H₅ and Si–H)"}, {"series": "elimination from an adsorbed fragment, as the crystal changes (reaction: Si₂H₅* → SiH* + SiH₄(g); face: (110); cover of the other sites: H; site: two bonded surface atoms)", "what_changes": "the crystal", "here": "Si, at two bonded surface atoms (Si–Si₂H₅ and Si–H)"}, {"series": "elimination from an adsorbed fragment, as the site's atoms change (reaction: Si₂H₅* → SiH* + SiH₄(g); crystal: Si; face: (110); cover of the other sites: H; site: two bonded surface atoms)", "what_changes": "the site's atoms", "here": "at two bonded surface atoms (Si–Si₂H₅ and Si–H)"}], "method": {"structures": "The slab has 5 atomic layers, and was built at the bulk's r²SCAN+rVV10 lattice constants. Its lowest layer is held, as is the underside's ending of H. The top's reconstruction and cover were chosen, and weren't tested against others. A learned potential (or in a few steps a rule) proposed the step's product, and r²SCAN+rVV10 in our DFT code relaxed it and the surface before the step. Lower forms may exist. The periodic cell is 11.53 by 10.87 Å at 90°, with about 10 Å of vacuum along z. For this record each method relaxed all but the 24 held atoms again, in that same cell, by our quasi-Newton optimiser on VASP's forces, to 0.015 eV/Å unless a doubt says otherwise.", "dft": "Plane-wave PAW DFT in VASP 6.6.1, with a cutoff of 520 eV, a 2×2 mesh of k-points shifted from Γ by 0.5 and 0.5 of a step, Gaussian smearing of 0.02 eV, a dipole correction, and no spin unless a note says so. A value is r²SCAN+rVV10's unless it names another method.", "vibrations": "Each method's force constants are from central differences of its forces, at ±0.03 Å, or ±0.015 Å for an H on C, N, O, F or another H. Only the atoms whose positions are listed move: the added and the reacting groups, some other groups whose bond to H the step stretches, shortens or turns, and some of the atoms that hold them. The others are held in place, and atoms that a translation of the slab relates share their constants.", "bands": "A band gathers nearby modes with one assignment, and gives their summed intensity and their mean wavenumber, weighted by the intensities of r²SCAN+rVV10's modes. Another method's modes, and those with every moving H replaced by D, are matched by overlap, and left out where that is poor. Modes under 300 cm⁻¹ aren't given, nor the slab's own, nor most that are dark because like groups move out of phase. A band's coupling is the kinetic energy that the held neighbours would have as free masses, as a share of its own. It's stated from 4%, where the band is less sure, and the band is left out from 8%, or from 30% for a ligand's own motion. Some that are given still lie among the slab's own phonons, and would mix with them.", "assignments": "Our code makes the assignments, by each bond's share of the potential energy and the bends' kinetic energies. Shares are rough for bends, and for bonds in a ring or a bridge, so a name with a share under half is unsure too. “On” lists a group's bonded neighbours, and a dash says nothing of a bond's order. Symmetric and antisymmetric compare a bridge's bonds to like atoms, and otherwise the like bonds of the atom that is named first. A force constant is the Cartesian one between the bond's two atoms, along the bond, and not a valence one.", "intensities": "An intensity is the usual double-harmonic one, per mole of cells, for only the named directions of the field. The normal one is from the slope of the whole cell's dipole, so it includes the slab's screening, and is that for a field in the vacuum. That slope is found from the forces in fields of ±0.1 V/Å. The in-plane one sums both directions, from PBEsol's Born charges by perturbation theory, with no dipole correction. These are rough on so few k-points, and what their sum misses zero by is taken off the slab's own heavy atoms. ", "anharmonicity": "“With anharmonicity” is an estimate for stretches of H, which takes each bond as a Morse oscillator whose exponent is from DFT's forces at ±0.06 Å, with one exponent for all of a carbon's H. It's rough for hydrogen-bonded groups."}, "known_errors": ["Against 31 measured bands of groups on semiconductors, r²SCAN+rVV10's wavenumbers (with anharmonicity for stretches of H, and otherwise harmonic) are a median 0.6% off, or 12 cm⁻¹, with 12 too high. 30 are within 6%, and the worst is 7% off. Of 23 differences of 20 cm⁻¹ or more between like bands, 23 have the right sign, and their median error is 30%. That passed our marks, which were a median of 2.5%, nine in ten within 6%, four signs in five, and differences to 50%.", "Intensities weren't checked on surfaces. In 21 measured bands of 8 small gases, r²SCAN+rVV10's are a median 18% off, and lie between 0.7 and 1.6 times the measured ones, which are themselves unsure by 10 to 20%.", "On 10 structures, letting one more shell of atoms move moved the bands above 1200 cm⁻¹ by a median of under 0.1% (at most 0.9%), and moved or split the lower ones by a median 0.7% (at most 7.4%). The former's intensities of over 10 km/mol changed by a median of under 1% (at most 87%).", "On 10 structures, a cutoff of 800 eV with finer grids (or on a metal a finer k-mesh and semicore shells) moved the bands above 1200 cm⁻¹ by a median 0.4% (at most 0.9%), and moved or split the lower ones by a median 0.2% (at most 2.1%). The former's intensities of over 10 km/mol changed by a median 3% (at most 25%).", "Wavenumbers are unscaled, and are for this one structure at rest, with its periodic images moving in phase. Overtones, Fermi resonances, line widths, temperature, other conformers and sites, and coupling to groups that are held are all left out."], "before_the_step": {"moving_atoms": "Si₅H₇", "modes_given": "21 of 36", "bands": [{"assignment": "antisymmetric Si–H stretch of SiH₃ on Si", "at": "Si85", "modes": 2, "harmonic_per_cm": {"r²SCAN+rVV10": 2219, "rev-vdW-DF2": 2148, "PBEsol": 2152}, "range_per_cm": [2216, 2221], "with_anharmonicity_per_cm": 2142, "harmonic_with_D_per_cm": 1603, "bond_Å": {"r²SCAN+rVV10": 1.485, "rev-vdW-DF2": 1.496, "PBEsol": 1.499}, "force_constant_eV_per_Å2": 16.7}, {"assignment": "symmetric Si–H stretch of SiH₃ on Si", "at": "Si85", "modes": 1, "harmonic_per_cm": {"r²SCAN+rVV10": 2204, "rev-vdW-DF2": 2132, "PBEsol": 2134}, "with_anharmonicity_per_cm": 2128, "harmonic_with_D_per_cm": 1569, "bond_Å": {"r²SCAN+rVV10": 1.485, "rev-vdW-DF2": 1.496, "PBEsol": 1.5}, "force_constant_eV_per_Å2": 16.6}, {"assignment": "Si–H stretch of SiH₂ on two Si", "at": "Si84", "modes": 2, "harmonic_per_cm": {"r²SCAN+rVV10": 2192, "rev-vdW-DF2": 2120, "PBEsol": 2119}, "range_per_cm": [2186, 2211], "with_anharmonicity_per_cm": 2115, "harmonic_with_D_per_cm": 1575, "bond_Å": {"r²SCAN+rVV10": 1.487, "rev-vdW-DF2": 1.499, "PBEsol": 1.502}, "force_constant_eV_per_Å2": 16.4}, {"assignment": "Si–H stretch of SiH on three Si", "at": "Si8 Si9", "modes": 2, "harmonic_per_cm": {"r²SCAN+rVV10": 2162, "rev-vdW-DF2": 2089, "PBEsol": 2087}, "range_per_cm": [2152, 2170], "with_anharmonicity_per_cm": 2083, "harmonic_with_D_per_cm": 1554, "bond_Å": {"r²SCAN+rVV10": 1.493, "rev-vdW-DF2": 1.505, "PBEsol": 1.508}, "force_constant_eV_per_Å2": 15.9}, {"assignment": "antisymmetric deformation of SiH₃ on Si", "at": "Si85", "modes": 2, "harmonic_per_cm": {"r²SCAN+rVV10": 943, "rev-vdW-DF2": 912, "PBEsol": 890}, "harmonic_with_D_per_cm": 676}, {"assignment": "scissor of SiH₂ on two Si", "at": "Si84", "modes": 1, "harmonic_per_cm": {"r²SCAN+rVV10": 911, "rev-vdW-DF2": 881, "PBEsol": 856}, "harmonic_with_D_per_cm": 662}, {"assignment": "umbrella of SiH₃ on Si", "at": "Si85", "modes": 1, "harmonic_per_cm": {"r²SCAN+rVV10": 868, "rev-vdW-DF2": 841, "PBEsol": 813}, "harmonic_with_D_per_cm": 641}, {"assignment": "wag of SiH₂ on two Si", "at": "Si84", "share_percent": 77, "modes": 1, "harmonic_per_cm": {"r²SCAN+rVV10": 696, "rev-vdW-DF2": 673, "PBEsol": 649}, "harmonic_with_D_per_cm": 535}, {"assignment": "twist of SiH₂ on two Si", "at": "Si84", "share_percent": 62, "mixed_with": "rock of SiH₃ on Si (26%)", "modes": 1, "harmonic_per_cm": {"r²SCAN+rVV10": 681, "rev-vdW-DF2": 658, "PBEsol": 643}, "harmonic_with_D_per_cm": 499}, {"assignment": "bend of SiH on three Si", "at": "Si8 Si9", "modes": 4, "harmonic_per_cm": {"r²SCAN+rVV10": 627, "rev-vdW-DF2": 605, "PBEsol": 589}, "range_per_cm": [609, 640], "harmonic_with_D_per_cm": 468}, {"assignment": "rock of SiH₃ on Si", "at": "Si85", "share_percent": 54, "mixed_with": "rock of SiH₂ on two Si (16%)", "modes": 2, "harmonic_per_cm": {"r²SCAN+rVV10": 507, "rev-vdW-DF2": 490, "PBEsol": 477}, "range_per_cm": [502, 519], "by_field_per_cm": {"normal": 502, "in_plane": 514}}, {"assignment": "Si–Si stretch of SiH₂ on two Si", "at": "Si84", "share_percent": 50, "mixed_with": "Si–Si stretch of SiH₃ on Si (34%)", "coupling_percent": 4, "modes": 1, "harmonic_per_cm": {"r²SCAN+rVV10": 460, "rev-vdW-DF2": 446, "PBEsol": 449}, "normal_intensity_km_per_mol": {"r²SCAN+rVV10": 0.1, "rev-vdW-DF2": 0.0, "PBEsol": 0.0}, "bond_Å": {"r²SCAN+rVV10": 2.353, "rev-vdW-DF2": 2.364, "PBEsol": 2.352}, "force_constant_eV_per_Å2": 8.2}, {"assignment": "Si–Si stretch of SiH₃ on Si", "at": "Si85", "share_percent": 58, "mixed_with": "Si–Si stretch of SiH₂ on two Si (19%); motion of the slab's own bonds (17%)", "coupling_percent": 6, "modes": 1, "harmonic_per_cm": {"r²SCAN+rVV10": 410, "rev-vdW-DF2": 398, "PBEsol": 400}, "normal_intensity_km_per_mol": {"r²SCAN+rVV10": 0.3, "rev-vdW-DF2": 0.2, "PBEsol": 0.4}, "bond_Å": {"r²SCAN+rVV10": 2.34, "rev-vdW-DF2": 2.351, "PBEsol": 2.342}, "force_constant_eV_per_Å2": 9.3}], "strongest_left_out_for_their_coupling": ["rock of SiH₂ on two Si"], "agreement": "rev-vdW-DF2's wavenumbers lie a mean 3.3% below r²SCAN+rVV10's, and it agrees on the order of 18 of 18 pairs of bands 20 to 200 cm⁻¹ apart. PBEsol's wavenumbers lie a mean 4.6% below r²SCAN+rVV10's, and it agrees on the order of 18 of 18 pairs of bands 20 to 200 cm⁻¹ apart.", "positions_Å": "Si5 5.76 2.70 13.67; Si8 3.84 6.82 13.62; Si9 7.72 6.83 13.61; H78 3.82 5.95 14.84; H79 7.77 5.97 14.83; Si84 5.60 3.59 15.84; Si85 6.59 2.08 17.32; H86 6.33 2.49 18.72; H87 6.04 0.71 17.12; H88 8.06 2.03 17.11; H89 6.23 4.93 16.02; H90 4.16 3.72 16.18"}, "after_the_step": {"moving_atoms": "Si₃H₃", "modes_given": "9 of 18", "bands": [{"assignment": "Si–H stretch of SiH on three Si", "at": "Si9", "modes": 1, "harmonic_per_cm": {"r²SCAN+rVV10": 2186, "rev-vdW-DF2": 2112, "PBEsol": 2110}, "with_anharmonicity_per_cm": 2107, "harmonic_with_D_per_cm": 1572, "bond_Å": {"r²SCAN+rVV10": 1.487, "rev-vdW-DF2": 1.5, "PBEsol": 1.503}, "force_constant_eV_per_Å2": 16.3}, {"assignment": "Si–H stretch of SiH on Si", "at": "Si84", "modes": 1, "harmonic_per_cm": {"r²SCAN+rVV10": 2094, "rev-vdW-DF2": 2012, "PBEsol": 2011}, "with_anharmonicity_per_cm": 2017, "harmonic_with_D_per_cm": 1505, "bond_Å": {"r²SCAN+rVV10": 1.51, "rev-vdW-DF2": 1.525, "PBEsol": 1.528}, "force_constant_eV_per_Å2": 14.9}, {"assignment": "antisymmetric stretch of H on two Si", "at": "H78", "modes": 1, "harmonic_per_cm": {"r²SCAN+rVV10": 1332, "rev-vdW-DF2": 1288, "PBEsol": 1334}, "harmonic_with_D_per_cm": 944}, {"assignment": "symmetric stretch of H on two Si", "at": "H78", "modes": 1, "harmonic_per_cm": {"r²SCAN+rVV10": 926, "rev-vdW-DF2": 890, "PBEsol": 949}, "harmonic_with_D_per_cm": 657, "normal_intensity_km_per_mol": {"r²SCAN+rVV10": 1.4, "rev-vdW-DF2": 1.2, "PBEsol": 0.5}}, {"assignment": "wag of H on two Si", "at": "H78", "share_percent": 64, "modes": 1, "harmonic_per_cm": {"r²SCAN+rVV10": 705, "rev-vdW-DF2": 674, "PBEsol": 677}, "harmonic_with_D_per_cm": 509, "normal_intensity_km_per_mol": {"r²SCAN+rVV10": 0.1, "rev-vdW-DF2": 0.1, "PBEsol": 0.3}}, {"assignment": "bend of SiH on three Si", "at": "Si9", "modes": 1, "harmonic_per_cm": {"r²SCAN+rVV10": 650, "rev-vdW-DF2": 628, "PBEsol": 603}, "harmonic_with_D_per_cm": 476, "normal_intensity_km_per_mol": {"r²SCAN+rVV10": 0.2, "rev-vdW-DF2": 0.3, "PBEsol": 0.2}}, {"assignment": "bend of SiH on three Si", "at": "Si9", "modes": 1, "harmonic_per_cm": {"r²SCAN+rVV10": 603, "rev-vdW-DF2": 583, "PBEsol": 566}, "harmonic_with_D_per_cm": 455, "normal_intensity_km_per_mol": {"r²SCAN+rVV10": 1.0, "rev-vdW-DF2": 0.9, "PBEsol": 0.6}}, {"assignment": "bend of SiH on Si", "at": "Si84", "share_percent": 73, "modes": 1, "harmonic_per_cm": {"r²SCAN+rVV10": 556, "rev-vdW-DF2": 542, "PBEsol": 518}, "harmonic_with_D_per_cm": 425, "normal_intensity_km_per_mol": {"r²SCAN+rVV10": 0.3, "rev-vdW-DF2": 0.4, "PBEsol": 0.1}}, {"assignment": "torsion of SiH on Si", "at": "Si84", "share_percent": 75, "mixed_with": "wag of H on two Si (16%)", "coupling_percent": 5, "modes": 1, "harmonic_per_cm": {"r²SCAN+rVV10": 451, "rev-vdW-DF2": 432, "PBEsol": 426}, "harmonic_with_D_per_cm": 332, "normal_intensity_km_per_mol": {"r²SCAN+rVV10": 0.0, "rev-vdW-DF2": 0.0, "PBEsol": 0.0}}], "strongest_left_out_for_their_coupling": ["Si–Si stretch of SiH on Si"], "agreement": "rev-vdW-DF2's wavenumbers lie a mean 3.6% below r²SCAN+rVV10's, and it agrees on the order of 10 of 10 pairs of bands 20 to 200 cm⁻¹ apart. PBEsol's wavenumbers lie a mean 3.8% below r²SCAN+rVV10's, and it agrees on the order of 10 of 10 pairs of bands 20 to 200 cm⁻¹ apart.", "positions_Å": "Si5 5.63 2.90 13.70; Si9 7.78 6.80 13.61; H78 3.90 5.57 14.74; H79 7.89 5.95 14.82; Si84 4.88 4.35 15.52; H90 6.07 5.27 15.58"}, "difference_spectrum": {"about": "r²SCAN+rVV10's harmonic spectrum of the moving groups alone, after the step less before, for a field along the normal, with Gaussian lines 20 cm⁻¹ wide at half height. These are its largest peaks above 1010 cm⁻¹ that come from the bands given, each as the km/mol of one line of the same height. A band that only shifts makes a loss beside a gain, though one of the two can be too low or too weak to be listed. Gases aren't included. Nor are any groups that were held, whose intensities can change by as much or more, as an adsorbate screens or turns them.", "peaks": [{"per_cm": 2210, "mostly": "symmetric Si–H stretch of SiH₃ on Si"}, {"per_cm": 2155, "mostly": "Si–H stretch of SiH on three Si"}, {"per_cm": 2094, "mostly": "Si–H stretch of SiH on Si"}, {"per_cm": 1332, "mostly": "antisymmetric stretch of H on two Si"}], "held_groups": "By PBEsol's forces in fields of ±0.1 V/Å, and with each bond as a local mode, the held bonds' stretches' summed normal intensity goes from 50 to 49 km/mol for 9 Si–H."}, "run_times": ["r²SCAN+rVV10 relaxation in VASP, after a rough warm-up in PBEsol, 2 runs (85 to 90 atoms): 344 to 1,411 s each on 32 vCPUs (AMD EPYC).", "r²SCAN+rVV10 force constants and dipole derivatives by finite differences in VASP, after a rough warm-up in PBEsol, 5 runs (85 to 90 atoms): 2,453 to 5,150 s each on 32 vCPUs (AMD EPYC, Intel Xeon).", "r²SCAN+rVV10 forces in two fields along the normal in VASP, after a rough warm-up in PBEsol, 2 runs (85 to 90 atoms): 572 to 748 s each on 32 vCPUs (AMD EPYC).", "rev-vdW-DF2 relaxation in VASP, after a rough warm-up in PBEsol, 2 runs (85 to 90 atoms): 613 to 727 s each on 16 vCPUs (AMD EPYC).", "rev-vdW-DF2 force constants and dipole derivatives by finite differences in VASP, after a rough warm-up in PBEsol, 3 runs (85 to 90 atoms): 3,937 to 7,682 s each on 16 vCPUs (AMD EPYC).", "rev-vdW-DF2 forces in two fields along the normal in VASP, after a rough warm-up in PBEsol, 2 runs (85 to 90 atoms): 343 to 532 s each on 16 vCPUs (AMD EPYC, Intel Xeon).", "PBEsol relaxation in VASP, after a rough warm-up in PBEsol, 2 runs (85 to 90 atoms): 330 to 383 s each on 16 vCPUs (AMD EPYC).", "PBEsol force constants and dipole derivatives by finite differences in VASP, after a rough warm-up in PBEsol, 3 runs (85 to 90 atoms): 2,066 to 3,629 s each on 16 vCPUs (AMD EPYC, Intel Xeon).", "PBEsol Born charges by perturbation theory in VASP, after a rough warm-up in PBEsol, 2 runs (85 to 90 atoms): 1,365 to 1,679 s each on 16 vCPUs (AMD EPYC).", "PBEsol forces in two fields along the normal in VASP, after a rough warm-up in PBEsol, 2 runs (85 to 90 atoms): 322 to 334 s each on 16 vCPUs (Intel Xeon)."]}